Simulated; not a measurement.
{"formula": "Fe2ScF9", "space_group": "P-3m1", "property": "electronic permittivity and Born charges", "method": {"name": "HSE06 perturbation theory, with the ions held, on the structure from r²SCAN+U (U = 2.5 eV on Fe), in its magnetic order", "program": "dft", "known_error": "In our tests of HSE06 on 15 magnetic insulators, beside four in which it gave no value or didn't finish, the electronic permittivity was typically 6% from the measured one, and no crystal's mean error was much over 10%, except in two compounds of Eu, whose values were 20 and 51% too high."}, "notes": ["The indices and the reflectance, at normal incidence, hold well below the gap and above the vibrations, and the polarisability is by Clausius and Mossotti's relation. A single permittivity is a mean over directions, and the single index and the reflectance follow from the mean electronic permittivity. The principal indices are listed lowest first, and the birefringence is their spread.", "Tensors have x along a and y in the plane of a and b, and a Born tensor is that of the atom at its site's listed position, with a row for each direction of the field. An element's sites are numbered in the structure's order.", "The structure's stability wasn't tested in HSE06.", "The remaining notes are on the crystal's structure and ground state.", "In our tests on five chlorides and bromides, the gap in r²SCAN with a U was up to 1.5 eV too narrow. We have tested no fluoride, whose gap may be several eV too narrow.", "r²SCAN+U can choose the wrong magnetic order, or give one to a crystal that really has none."], "values": {"electronic_permittivity": 2.26, "refractive_index": 1.5, "principal_refractive_indices": [1.502, 1.504, 1.504], "birefringence": 0.002, "reflectance_below_the_gap": 0.04, "electronic_polarisability_Å3_per_formula_unit": 12.7, "electronic_permittivity_tensor": [[2.26, 0, 0], [0, 2.26, 0], [0, 0, 2.25]], "born_charges_e": [{"site": "Fe", "mean": 3.78, "tensor": [[3.81, 0, 0], [0, 3.81, 0], [0, 0, 3.72]]}, {"site": "Sc", "mean": 4.05, "tensor": [[3.99, 0, 0], [0, 3.99, 0], [0, 0, 4.17]]}, {"site": "F1", "mean": -1.26, "tensor": [[-0.63, 0, 0], [0, -1.95, -0.89], [0, -0.83, -1.18]]}, {"site": "F2", "mean": -1.31, "tensor": [[-1.6, 0.54, -0.79], [0.54, -0.98, 0.45], [-0.81, 0.47, -1.35]]}]}, "structure": {"cell": {"a": 5.535, "c": 6.786}, "sites": [["Fe", "2d", "1/3", "2/3", 0.3394], ["Sc", "1a", 0, 0, 0], ["F", "3f", 0.5, 0, 0.5], ["F", "6i", 0.1702, 0.8298, 0.1729]], "relaxed_in": "r²SCAN+U (U = 2.5 eV on Fe)", "starting_structure": "a calculated one, made by putting other elements into a structure from the Materials Project or the Crystallography Open Database and relaxing it with the learned potential PET-OMat"}, "ground_state": {"method": "r²SCAN+U", "program": "dft", "energy_above_hull_meV_per_atom": 12, "magnetic_order": "antiferromagnetic"}, "run_times": {"this_property": ["HSE06 single point (12 atoms, 18 k-points, spin-polarised): 18 s on 16 vCPUs (Intel Xeon).", "HSE06 DFPT permittivity and Born charges with their ground state (12 atoms, 18 k-points, further k-points of its own for the field's response, spin-polarised): 2.8 min on 16 vCPUs (Intel Xeon).", "Together these used 49 vCPU-minutes."]}}